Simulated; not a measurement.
{"formula": "CaPd2", "space_group": "Fd-3m", "property": "Raman spectrum", "method": {"name": "harmonic modes at Γ, from force constants by perturbation theory in r²SCAN", "program": "The DFT code, with our own scripts for the modes and their symmetries", "known_error": "In our tests on 8 metals, half of 23 measured Raman lines were met within 2.1%, but three were 13 to 15% off."}, "notes": ["The lines' areas aren't calculated.", "The k-points can move a metal's low modes far: in our tests a denser mesh raised one by half in one metal, and made a large imaginary one real in another."], "caution": "Some of these results are doubtful; see the notes after them.", "values": {"lines_allowed_by_symmetry": 1, "strongest_line_cm-1": 200, "strongest_line_percent_of_area": null, "strongest_line_efficiency_1e-9_per_cm_per_sr": null, "total_efficiency_1e-9_per_cm_per_sr": null, "lines": [{"frequency_cm-1": 200, "symmetry": "T2g", "kinetic_energy_and_motion": "Ca 100%"}], "optical_modes_by_where_symmetry_allows_them": {"Raman": "T2g", "infrared": "2T1u", "neither Raman nor infrared": "A2u + Eu + T2u"}}, "structure": {"origin_choice": 2, "cell": {"a": 7.668}, "sites": [["Ca", "8a", 0.125, 0.125, 0.125], ["Pd", "16d", 0.5, 0.5, 0.5]], "relaxed_in": "r²SCAN", "starting_structure": "a calculated one from the Materials Project"}, "ground_state": {"method": "r²SCAN", "program": "dft", "energy_above_hull_meV_per_atom": 0, "magnetic_order": "none"}, "notes_on_the_results": {"notes": ["In r²SCAN the crystal has no gap, so any laser would be in resonance.", "A separate calculation of its harmonic spectrum, by frozen waves, found no imaginary mode at its own wavevectors.", "The remaining notes are on the crystal's structure and ground state.", "Learned potentials relaxed some other structures of this formula and put them higher, and DFT didn't calculate them, so one may still be lower."]}, "run_times": {"this_property": ["r²SCAN DFPT Γ-point phonons with their ground state (6 atoms, 9×9×9 k-mesh): 2.0 min on 16 vCPUs (AMD EPYC)."]}}